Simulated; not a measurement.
{"formula": "SrCu2(BO3)2", "space_group": "I4/mcm", "property": "infrared spectrum", "method": {"name": "r²SCAN, from the harmonic vibrations at Γ and the Born charges, with those charges from Berry phases, and with the electronic permittivity in HSE06", "program": "dft", "known_error": "In our tests of r²SCAN on 200 measured infrared and Raman lines of 41 crystals, half of the frequencies were within 1.6% and nine in ten within 7%, soft ones worst, but no intensity was compared with a measurement; none of those tests was on a magnet."}, "notes": ["In our tests HSE06's electronic permittivity was 5% below the measured one in MnO, and 7 to 25% below PBEsol+U's in four oxides.", "By symmetry, the optical modes are 5A1g + 5B1g + 5B2g + 6Eg, seen in Raman spectra alone; 4A2u + 10Eu, seen in infrared spectra alone; and A1u + 6A2g + 4B1u + B2u, seen in neither.", "Only a few kinds of bond are examined in naming a mode's motion, so it may also stretch others.", "The magnetic order has less symmetry than the atoms, and the modes are averaged over its domains, so any splitting that it causes is left out.", "The lines are at their harmonic, transverse frequencies, and a negative one is imaginary. Stability away from Γ wasn't calculated. Intensities are areas, averaged over directions and for a mole of the formula as it's written. A relative one has the largest as 100, and is null where symmetry forbids the line. Brackets give the direction of the field that is absorbed. Only the main shares of the kinetic energy are given.", "The remaining notes are on the crystal's structure and ground state.", "A non-collinear magnetic order, of which none was calculated, may be lower.", "r²SCAN can choose the wrong magnetic order, or give one to a crystal that really has none."], "caution": "The crystal's structure or ground state is in some doubt; see the notes after the results.", "values": {"infrared_active_lines": 14, "strongest_line_cm-1": null, "as_calculated_for_the_unstable_structure": {"strongest_line_cm-1": 1337, "its_intensity_km_per_mol": 3609, "total_intensity_km_per_mol": 7113, "highest_polar_longitudinal_frequency_cm-1": 1429, "lines": [{"frequency_cm-1": -24, "symmetry": "B1u", "relative_intensity": null, "raman_active": false, "kinetic_energy": "Cu 64%, O 35%"}, {"frequency_cm-1": 76, "symmetry": "Eg", "relative_intensity": null, "raman_active": true, "kinetic_energy": "Sr 41%, O 37%, Cu 16%"}, {"frequency_cm-1": 83, "symmetry": "A2u (∥ c)", "relative_intensity": 0, "raman_active": false, "kinetic_energy": "O 48%, Sr 39%"}, {"frequency_cm-1": 95, "symmetry": "Eg", "relative_intensity": null, "raman_active": true, "kinetic_energy": "O 63%, Sr 28%"}, {"frequency_cm-1": 107, "symmetry": "B1u", "relative_intensity": null, "raman_active": false, "kinetic_energy": "O 76%, B 17%", "motion": "shifts BO₃ groups"}, {"frequency_cm-1": 114, "symmetry": "Eg", "relative_intensity": null, "raman_active": true, "kinetic_energy": "Cu 62%, Sr 29%"}, {"frequency_cm-1": 116, "symmetry": "B1g", "relative_intensity": null, "raman_active": true, "kinetic_energy": "Cu 55%, O 36%"}, {"frequency_cm-1": 138, "symmetry": "Eu (⊥ c)", "relative_intensity": 4, "raman_active": false, "kinetic_energy": "Sr 70%, Cu 18%"}, {"frequency_cm-1": 142, "symmetry": "A2u (∥ c)", "relative_intensity": 0, "raman_active": false, "kinetic_energy": "O 52%, Sr 28%, Cu 20%"}, {"frequency_cm-1": 158, "symmetry": "Eg", "relative_intensity": null, "raman_active": true, "kinetic_energy": "O 96%", "motion": "turns BO₃ groups"}, {"frequency_cm-1": 165, "symmetry": "A2g", "relative_intensity": null, "raman_active": false, "kinetic_energy": "Cu 77%, O 17%"}, {"frequency_cm-1": 192, "symmetry": "A1g", "relative_intensity": null, "raman_active": true, "kinetic_energy": "Cu 55%, O 37%"}, {"frequency_cm-1": 197, "symmetry": "A2g", "relative_intensity": null, "raman_active": false, "kinetic_energy": "Sr 91%"}, {"frequency_cm-1": 208, "symmetry": "Eu (⊥ c)", "relative_intensity": 0, "raman_active": false, "kinetic_energy": "Cu 77%, O 22%"}, {"frequency_cm-1": 209, "symmetry": "A2u (∥ c)", "relative_intensity": 5, "raman_active": false, "kinetic_energy": "O 51%, Cu 29%", "motion": "shifts BO₃ groups"}, {"frequency_cm-1": 228, "symmetry": "Eg", "relative_intensity": null, "raman_active": true, "kinetic_energy": "O 73%"}, {"frequency_cm-1": 236, "symmetry": "B2u", "relative_intensity": null, "raman_active": false, "kinetic_energy": "O 100%", "motion": "turns BO₃ groups"}, {"frequency_cm-1": 258, "symmetry": "B1u", "relative_intensity": null, "raman_active": false, "kinetic_energy": "O 70%, Cu 29%", "motion": "turns BO₃ groups"}, {"frequency_cm-1": 280, "symmetry": "A1u", "relative_intensity": null, "raman_active": false, "kinetic_energy": "O 100%", "motion": "turns BO₃ groups"}, {"frequency_cm-1": 295, "symmetry": "A2g", "relative_intensity": null, "raman_active": false, "kinetic_energy": "O 72%, B 25%", "motion": "shifts BO₃ groups"}, {"frequency_cm-1": 310, "symmetry": "Eu (⊥ c)", "relative_intensity": 9, "raman_active": false, "kinetic_energy": "O 68%, B 23%", "motion": "shifts BO₃ groups"}, {"frequency_cm-1": 312, "symmetry": "B2g", "relative_intensity": null, "raman_active": true, "kinetic_energy": "Cu 79%, O 19%"}, {"frequency_cm-1": 318, "symmetry": "B1g", "relative_intensity": null, "raman_active": true, "kinetic_energy": "O 46%, Cu 38%, B 16%"}, {"frequency_cm-1": 377, "symmetry": "B1g", "relative_intensity": null, "raman_active": true, "kinetic_energy": "O 95%", "motion": "turns BO₃ groups"}, {"frequency_cm-1": 420, "symmetry": "Eu (⊥ c)", "relative_intensity": 20, "raman_active": false, "kinetic_energy": "O 60%, Cu 31%", "motion": "shifts BO₃ groups"}, {"frequency_cm-1": 441, "symmetry": "Eu (⊥ c)", "relative_intensity": 0, "raman_active": false, "kinetic_energy": "O 78%, Cu 21%", "motion": "turns BO₃ groups"}, {"frequency_cm-1": 442, "symmetry": "B2g", "relative_intensity": null, "raman_active": true, "kinetic_energy": "O 66%, Cu 18%, B 16%", "motion": "shifts BO₃ groups"}, {"frequency_cm-1": 454, "symmetry": "A2g", "relative_intensity": null, "raman_active": false, "kinetic_energy": "O 82%, Cu 18%", "motion": "turns BO₃ groups"}, {"frequency_cm-1": 477, "symmetry": "A1g", "relative_intensity": null, "raman_active": true, "kinetic_energy": "O 50%, Cu 44%", "motion": "stretches Cu–O"}, {"frequency_cm-1": 609, "symmetry": "A2g", "relative_intensity": null, "raman_active": false, "kinetic_energy": "O 97%", "motion": "bends BO₃ groups"}, {"frequency_cm-1": 664, "symmetry": "B1g", "relative_intensity": null, "raman_active": true, "kinetic_energy": "O 95%", "motion": "bends BO₃ groups"}, {"frequency_cm-1": 664, "symmetry": "Eu (⊥ c)", "relative_intensity": 7, "raman_active": false, "kinetic_energy": "O 91%", "motion": "bends BO₃ groups"}, {"frequency_cm-1": 675, "symmetry": "A2u (∥ c)", "relative_intensity": 7, "raman_active": false, "kinetic_energy": "B 80%, O 20%", "motion": "bends BO₃ groups"}, {"frequency_cm-1": 676, "symmetry": "B1u", "relative_intensity": null, "raman_active": false, "kinetic_energy": "B 81%, O 19%", "motion": "bends BO₃ groups"}, {"frequency_cm-1": 677, "symmetry": "Eu (⊥ c)", "relative_intensity": 3, "raman_active": false, "kinetic_energy": "O 91%", "motion": "bends BO₃ groups"}, {"frequency_cm-1": 689, "symmetry": "B2g", "relative_intensity": null, "raman_active": true, "kinetic_energy": "O 89%", "motion": "bends BO₃ groups"}, {"frequency_cm-1": 694, "symmetry": "A1g", "relative_intensity": null, "raman_active": true, "kinetic_energy": "O 86%", "motion": "bends BO₃ groups"}, {"frequency_cm-1": 707, "symmetry": "Eg", "relative_intensity": null, "raman_active": true, "kinetic_energy": "B 78%, O 22%", "motion": "bends BO₃ groups"}, {"frequency_cm-1": 938, "symmetry": "Eu (⊥ c)", "relative_intensity": 0, "raman_active": false, "kinetic_energy": "O 99%", "motion": "stretches B–O symmetrically"}, {"frequency_cm-1": 960, "symmetry": "A1g", "relative_intensity": null, "raman_active": true, "kinetic_energy": "O 99%", "motion": "stretches B–O symmetrically"}, {"frequency_cm-1": 960, "symmetry": "B2g", "relative_intensity": null, "raman_active": true, "kinetic_energy": "O 97%", "motion": "stretches B–O symmetrically"}, {"frequency_cm-1": 1200, "symmetry": "B1g", "relative_intensity": null, "raman_active": true, "kinetic_energy": "B 72%, O 28%", "motion": "stretches B–O antisymmetrically"}, {"frequency_cm-1": 1234, "symmetry": "A2g", "relative_intensity": null, "raman_active": false, "kinetic_energy": "B 71%, O 28%", "motion": "stretches B–O antisymmetrically"}, {"frequency_cm-1": 1238, "symmetry": "Eu (⊥ c)", "relative_intensity": 39, "raman_active": false, "kinetic_energy": "B 73%, O 27%", "motion": "stretches B–O antisymmetrically"}, {"frequency_cm-1": 1337, "symmetry": "Eu (⊥ c)", "relative_intensity": 100, "raman_active": false, "kinetic_energy": "B 75%, O 25%", "motion": "stretches B–O antisymmetrically"}, {"frequency_cm-1": 1358, "symmetry": "A1g", "relative_intensity": null, "raman_active": true, "kinetic_energy": "B 71%, O 28%", "motion": "stretches B–O antisymmetrically"}, {"frequency_cm-1": 1388, "symmetry": "B2g", "relative_intensity": null, "raman_active": true, "kinetic_energy": "B 72%, O 28%", "motion": "stretches B–O antisymmetrically"}]}}, "structure": {"cell": {"a": 9.018, "c": 6.652}, "sites": [["Sr", "4a", 0, 0, 0.25], ["Cu", "8h", 0.1146, 0.6146, 0], ["B", "8h", 0.2959, 0.7959, 0], ["O", "8h", 0.4026, 0.9026, 0], ["O", "16k", 0.1461, 0.8276, 0]], "relaxed_in": "r²SCAN", "starting_structure": "a measured one from the Crystallography Open Database"}, "ground_state": {"method": "r²SCAN", "program": "dft", "energy_above_hull_meV_per_atom": 35, "magnetic_order": "antiferromagnetic"}, "notes_on_the_results": {"notes": ["No line or strength counts as a value, since the structure is unstable.", "The Born charges, as means over directions and each element's atoms, are 2.69 for Sr, 1.64 for Cu, 2.01 for B and −1.66 for O. A line's dipole needn't follow from the mean Born charges, since their principal values run from 0.80 to 2.39 for Cu, from 0.68 to 3.70 for B and from −2.96 to −0.79 for O.", "An imaginary frequency means that in r²SCAN the crystal would distort along that vibration. Moving the atoms along the vibration at 24i cm⁻¹ would lower the space group to I-42m.", "The remaining notes are on the crystal's structure and ground state.", "Without a U, the gap in r²SCAN of a compound with moments on an open d shell can be several times too narrow."]}, "run_times": {"this_property": ["r²SCAN finite-difference Γ-point phonons with their ground state (22 atoms, 72 k-points, spin-polarised): 31 min on 16 vCPUs (AMD EPYC).", "r²SCAN single point with Berry-phase polarisation, 23 runs (22 atoms, 5×5×5 k-mesh, spin-polarised): 86 s to 4.8 min each on 16 vCPUs (AMD EPYC), summing to 55 min.", "HSE06 single point (22 atoms, 3×3×3 k-mesh, spin-polarised): 86 s on 16 vCPUs (AMD EPYC).", "HSE06 DFPT permittivity and Born charges with their ground state (22 atoms, 3×3×3 k-mesh, spin-polarised): 15 min on 32 vCPUs (AMD EPYC).", "Together these used 31 vCPU-hours."]}}